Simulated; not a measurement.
{"formula": "ScPd4Sb", "space_group": "C2/m", "property": "band gap", "method": {"name": "HSE06, without phonons or spin–orbit coupling, but for the values that name the coupling", "program": "dft", "known_error": "In our tests HSE06 closed several narrow gaps, of up to 0.3 eV, and an optical one of 0.75 eV. A zero can also be false where the real crystal has a lower symmetry."}, "values": {"band_gap_eV": 0.0, "band_gap_with_spin_orbit_eV": 0.0}, "structure": {"cell": {"a": 4.755, "b": 8.845, "c": 4.779, "beta": 99.11}, "sites": [["Sc", "2a", 0, 0, 0], ["Pd", "4g", 0, 0.3378, 0], ["Pd", "4h", 0, 0.1633, 0.5], ["Sb", "2d", 0, 0.5, 0.5]], "relaxed_in": "r²SCAN", "starting_structure": "a calculated one from the Alexandria database"}, "ground_state": {"method": "r²SCAN", "program": "dft", "energy_above_hull_meV_per_atom": 71, "band_gap_eV": 0.0, "band_gap_with_spin_orbit_eV": 0.0, "magnetic_order": "none"}, "notes_on_the_results": {"notes": ["When HSE06 is made self-consistent with spin–orbit coupling, there is still no gap."]}, "run_times": {"this_property": ["HSE06 single point with band energies (6 atoms, 162 k-points, bands at 11 k-points): 20 s on 16 vCPUs (AMD EPYC).", "r²SCAN+SOC single point with band energies (6 atoms, 288 k-points, with a search for the band edges over many further k-points): 15 s on 16 vCPUs (AMD EPYC).", "HSE06+SOC single point with band energies (6 atoms, 162 k-points, bands at 5 k-points): 2.9 min on 16 vCPUs (AMD EPYC).", "Together these used 55 vCPU-minutes."]}}